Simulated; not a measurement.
{"material": "amorphous Fe₇₂Si₁₄P₇Ta₇", "nominal_atomic_percent": {"Fe": 72.0, "P": 7.0, "Si": 14.0, "Ta": 7.0}, "how_its_cells_were_made": "The learned potential PET-OMat-S 1.0 cooled 4 melts of about 100 atoms (starting temperature 1700 to 1800 K) at 19 to 58 K/ps, with its pressure corrected to DFT's, to 45% of their starting temperature, and then to 300 K in a few ps. VASP, in r²SCAN at one k-point, with collinear spin from a ferromagnetic start, then relaxed each glass's atoms and volume at 0 K. So fast a quench leaves more disorder than a real glass has, and the composition may really crystallise or unmix.", "cell": "Number 1 of 4. One cell's values scatter about the glass's.", "atoms_in_the_cell": {"Fe": 72, "P": 7, "Si": 14, "Ta": 7}, "structure": {"method": "A learned potential's quench, relaxed in r²SCAN by VASP.", "cubic_cell_side_angstrom": 10.702, "positions_angstrom": {"Fe": [[0.58, 2.4, 5.92], [2.4, 6.25, 7.02], [2.52, 2.24, 4.52], [2.99, 7.64, 4.9], [8.55, 3.69, 5.8], [10.49, 8.15, 1.64], [5.75, 2.31, 1.73], [1.9, 3.87, 0.15], [5.54, 4.7, 2.4], [10.26, 9.89, 10.24], [4.1, 5.98, 3.68], [0.27, 3.04, 8.42], [6.3, 9.92, 4.86], [2.98, 6.46, 10.2], [0.76, 6.07, 0.56], [9.1, 6.03, 5.5], [3.8, 2.35, 6.54], [1.42, 1.88, 2.4], [3.18, 1.08, 0.86], [4.34, 4.93, 6.29], [7.0, 2.73, 10.39], [8.46, 4.99, 3.35], [0.3, 4.8, 6.41], [8.09, 3.23, 8.19], [9.67, 8.34, 5.72], [0.08, 3.82, 2.02], [0.64, 0.42, 4.07], [2.29, 10.24, 10.02], [0.94, 5.36, 8.91], [5.37, 1.36, 4.51], [0.23, 6.02, 3.19], [9.09, 6.18, 1.32], [7.91, 9.56, 9.33], [3.35, 10.32, 7.96], [7.33, 7.75, 5.04], [5.86, 9.09, 7.7], [1.47, 8.94, 6.36], [2.81, 1.9, 8.83], [7.03, 3.13, 3.71], [5.02, 6.27, 8.33], [8.63, 2.43, 1.62], [3.28, 4.41, 8.87], [5.32, 10.56, 2.23], [7.29, 0.27, 0.65], [10.66, 7.01, 7.38], [3.65, 9.21, 1.13], [5.22, 7.21, 5.91], [2.33, 7.53, 2.42], [5.45, 0.73, 7.02], [5.0, 8.28, 3.4], [0.83, 0.36, 8.18], [7.35, 5.36, 9.47], [7.95, 9.94, 6.76], [1.57, 8.28, 8.73], [6.92, 5.39, 6.94], [7.21, 0.99, 8.48], [8.02, 7.52, 7.53], [3.4, 3.56, 2.19], [4.15, 9.67, 5.78], [9.24, 5.21, 7.94], [6.83, 6.79, 2.33], [5.24, 5.15, 10.69], [7.36, 9.17, 2.74], [9.48, 2.02, 3.92], [7.64, 1.35, 5.62], [4.32, 8.44, 9.59], [2.01, 4.74, 4.48], [6.16, 3.23, 6.02], [6.02, 8.77, 0.65], [0.52, 8.75, 3.85], [1.37, 10.06, 1.63], [10.34, 10.67, 6.07]], "P": [[6.59, 7.55, 9.48], [10.36, 4.06, 4.34], [3.6, 8.11, 7.41], [2.12, 5.29, 2.14], [1.52, 8.26, 0.25], [3.84, 1.53, 2.89], [2.19, 3.86, 7.01]], "Si": [[9.37, 1.56, 7.31], [7.33, 0.87, 3.08], [9.02, 7.5, 3.4], [2.15, 0.51, 6.08], [4.22, 2.94, 10.63], [8.81, 10.11, 4.42], [0.84, 6.84, 5.26], [7.43, 4.51, 1.14], [8.41, 8.66, 0.77], [4.5, 3.62, 4.31], [6.37, 5.43, 4.6], [10.01, 9.22, 7.96], [8.97, 1.4, 9.95], [4.54, 6.95, 1.39]], "Ta": [[2.95, 10.08, 3.64], [0.69, 1.58, 10.7], [9.69, 0.08, 2.02], [5.07, 0.4, 9.93], [9.66, 4.14, 10.38], [5.54, 3.38, 8.43], [9.68, 7.21, 9.71]]}}, "density": {"method": "The volume that VASP's r²SCAN gave after the learned potential's quench.", "known_error": "Against 31 measured amorphous metals it was 3% high on average, and its root-mean-square error in a change was 9%.", "g_per_cm3": 7.99}}